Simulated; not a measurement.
{"property": "adsorption energy beyond DFT", "adsorbate": "AlMe2Cl", "adsorbate_name": "chlorodimethylaluminium", "adsorbate_formula": "C2H6AlCl", "surface": "bare Mo(110)", "series": ["Adsorption of the methylaluminium chlorides on bare Mo(110), changing the number of Cl", "Adsorption of compounds of Al on bare Mo(110), changing the ligands", "Adsorption of AlMe2Cl on the close-packed faces of bare metals, changing the metal", "Adsorption of AlMe2Cl on the metals, nitrides and oxides that meet in selective deposition, changing the surface"], "definition": "The energy of the slab with one adsorbate, less those of the relaxed clean slab and the free adsorbate, so that a negative one means binding. It has no zero-point, thermal or spin–orbit term.", "slab": "The slab was cut from the bulk crystal, with 4 atomic layers. The lowest 2 are held at the bulk's places. Its cell has 64 Mo, and one adsorbate on one side, which is 0.89 per nm².", "structures": "A value beyond DFT is from single points on r²SCAN+rVV10's lattice and structures, and not at its own minimum. The structure with the adsorbate is the lowest found in which it stays whole, from poses that learned potentials proposed. Its Al is bonded to 3 Mo of the surface; its Cl is bonded to 1 Mo of the surface.", "methods": {"RPA": "Exact exchange and the RPA's correlation on PBEsol's orbitals, with PAW, cutoffs of 570 eV for the orbitals and 200 eV for the response, and the DFT code's own corrections for that cutoff and for the mesh. It takes the whole slab, without spin, in a cell 24 Å high, with a shifted 2×2 mesh, and the free adsorbate in a box. The slab has Fermi–Dirac smearing of 0.1 eV.", "the functionals": "Plane-wave PAW DFT, with a dipole correction and Gaussian smearing of 0.2 eV, extrapolated to none. r²SCAN+rVV10 relaxed the slabs at a cutoff of 570 eV with a Γ-centred 3×3 mesh. rev-vdW-DF2 and vdW-DF2 each relaxed the lowest structure and its references again, with no search of its own (so a looser form may be lower in it) and with the slab scaled to its own lattice, at 510 eV (570 for vdW-DF2). The free adsorbate is in a box, at Γ with 0.01 eV of smearing, relaxed from a conformer that the learned potential OrbMol chose. The DFT code's cutoffs are the middle of a smooth edge, and its single points have its search for lower electronic states. The slab's runs have no spin."}, "known_errors": {"beyond DFT": "This sort of face and adsorbate is unchecked against measurements. Against 16 measured energies of NH₃ and small organic molecules on Cu, Ag, Au and Pt, RPA erred by 0.12 eV (18%) on average, and missed our marks for changes between like cases; r²SCAN+rVV10 erred by 0.22 eV (31%) in the same cases. In tests of convergence alone, a finer mesh or a higher response cutoff moved the RPA by 0.01 eV (1%) on average.", "the functionals": "Against 16 measured energies of NH₃ and small organic molecules on Cu, Ag, Au and Pt, r²SCAN+rVV10 failed our check. It missed them by 0.22 eV on average (31% of their mean), always binding too strongly, and changes between like cases by 0.22 eV (42%). The other methods' errors in the energies were 11% in rev-vdW-DF2, 34% in vdW-DF2 and 55% in RPBE (4 cases). None of those adsorbates had Al or Cl. Against the RPA on its own structures, on Cu, Ru, Mo and TiN, r²SCAN+rVV10 bound molecules more strongly by 0.42 eV on average (44%, in 38 cases), and atoms and radicals by 0.45 eV (12%, in 17). rev-vdW-DF2 did so by 21% and 13%. In 70 random cases, two searches that were at least as thorough as this one differed by over 0.05 eV in five (by up to 1.2 eV, or about 50%), and in a sixth only one of them found a minimum with the molecule whole. So a lower structure is missed in a few per cent or more. In 25 cases, 1.3 to 2 times the area moved the energy by 0.02 eV on average (1%), and 0.19 at most. On ten metallic faces two more held layers moved CO's and O's energies by 0.06 eV on average (2%), and by 0.13 at most."}, "notes": ["The energies count from a single molecule, but its vapour can be largely dimers or larger clusters, from which it would bind less strongly.", "In r²SCAN+rVV10 the search also met a lower product of a reaction, so the whole adsorbate is at best metastable."], "adsorption_energy_eV": {"RPA": -1.76, "r²SCAN+rVV10": -2.3, "rev-vdW-DF2": -2.02}, "agreement": "All the methods agree on the sign.", "structure": {"about": "In Å, from the slab's nearest atom, with z along the outward normal.", "cell_ang": [[10.891, 0.0, 0.0], [-3.63, 10.268, 0.0], [0.0, 0.0, 28.0]], "adsorbate": ["Al 0.45 1.67 2.09", "C 2.05 2.66 2.70", "H 2.78 3.15 2.02", "H 2.67 1.96 3.28", "H 1.72 3.48 3.35", "C 0.05 -0.17 2.71", "H 0.90 -0.52 3.29", "H -0.16 -1.03 2.02", "H -0.84 -0.13 3.34", "Cl -1.40 2.98 2.46"], "nearest_atoms_of_the_slab": ["Mo 0.00 0.00 0.00", "Mo 1.87 2.65 0.00", "Mo -0.92 2.63 -0.07", "Mo 0.93 -2.55 -0.11", "Mo 4.58 2.62 -0.11", "Mo 3.66 5.20 -0.11", "Mo -1.81 -2.53 -0.11", "Mo -3.64 2.62 -0.10", "Mo -1.81 5.21 -0.10", "Mo 0.93 5.22 -0.12", "Mo -2.74 0.03 -0.12", "Mo 2.75 0.04 -0.12"]}, "run_times": ["the RPA on PBEsol's orbitals, in the DFT code (74 atoms): 227 s on one H200.", "the RPA on PBEsol's orbitals, in the DFT code (64 atoms): 235 s on one H100.", "the RPA on PBEsol's orbitals, for the free adsorbate, in the DFT code (10 atoms): 28 s on one H100."]}